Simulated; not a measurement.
{"formula": "Ca3Al2N4", "space_group": "P2_1/c", "property": "surface energy and band edges", "of": {"face": "(0 1 0)", "termination": "Ca (out of Ca2AlN2), with N at 0.68 Å, CaAl at 1.34 Å, CaAlN2 (out of Ca2AlN2) at 1.61 Å and N at 2.13 Å beneath it as cut"}, "method": {"name": "r²SCAN on a slab", "program": "dft"}, "notes": ["The cut isn't flat, but goes round some atoms.", "The cut breaks 18.9 Ca–N (2.51 to 2.93 Å) and 4.7 Al–N (1.87 to 1.93 Å) bonds per nm², for the two new faces together.", "The slab is bare and stoichiometric. A learned potential (PET-OMat) chose its cut and starting positions, from which r²SCAN relaxed it.", "The remaining notes are on the crystal's structure and ground state.", "The gap in r²SCAN is typically 20 to 30% too narrow, by our tests."], "caution": "Some of these results are doubtful; see the notes after them.", "structure": {"cell": {"a": 9.542, "b": 5.779, "c": 9.525, "beta": 111.7}, "sites": [["Ca", "4e", 0.0345, 0.1532, 0.1709], ["Ca", "4e", 0.3173, 0.6199, 0.8994], ["Ca", "4e", 0.4493, 0.0954, 0.8154], ["Al", "4e", 0.1192, 0.6107, 0.1086], ["Al", "4e", 0.2414, 0.1428, 0.9886], ["N", "4e", 0.1011, 0.1017, 0.4482], ["N", "4e", 0.1994, 0.011, 0.7981], ["N", "4e", 0.2032, 0.5983, 0.6056], ["N", "4e", 0.4384, 0.2383, 0.5632]], "relaxed_in": "r²SCAN", "starting_structure": "a measured one from the Crystallography Open Database", "slab": {"atoms": 72, "thickness_A": 11.6, "surface_cell": {"a": 9.53, "b": 9.54, "gamma": 111.7}}}, "values": {"surface_energy_J_per_m2": null, "ionisation_energy_eV": null, "electron_affinity_eV": null}, "ground_state": {"method": "r²SCAN", "program": "dft", "energy_above_hull_meV_per_atom": 0, "magnetic_order": "none"}, "notes_on_the_results": {"notes": ["More than 3.5 Å below the face, neighbouring atoms move 0.5 Å against each other as the slab relaxes, so it may no longer be a piece of this crystal. So its figures are unreliable, and none is given as a value."], "on_the_method": {"known_error": "None applies, since it gives no value."}}, "run_times": {"this_property": ["The learned potential PET-OMat, first guess at the structure, which DFT may not use (36 atoms): 8 s on 4 vCPUs (AMD EPYC).", "The learned potential PET-OMat, screening and relaxations of candidate slabs, 4 runs: from 64 s (at most 128 atoms, 1 face) to 7.6 min (at most 200 atoms, 5 faces) on 16 vCPUs (AMD EPYC), summing to 17 min.", "r²SCAN relaxation in a fixed cell, 7 runs (cell with vacuum): from 33 s (72 atoms, 6 k-points, 5 steps) to 83 s (72 atoms, 6 k-points, 6 steps) on 16 vCPUs (Intel Xeon), summing to 6.0 min.", "r²SCAN single point, 13 runs: from 7 s (36 atoms, 36 k-points) to 88 s (108 atoms, 12 k-points, cell with vacuum) on 16 vCPUs (Intel Xeon), summing to 7.2 min.", "r²SCAN single point with band energies, 3 runs (108 atoms, cell with vacuum): from 98 s (12 k-points, bands at 18 k-points) to 2.8 min (9 k-points, bands at 14 k-points) on 16 vCPUs, summing to 6.4 min.", "r²SCAN single point with band energies, 2 runs (36 atoms, bands at 1 k-point): 25 s (24 k-points) and 29 s (18 k-points) on 4 vCPUs (Intel Xeon).", "HSE06 single point with band energies (36 atoms, 24 k-points, bands at 4 k-points): 36 s on 32 vCPUs (Intel Xeon).", "HSE06 single point, 3 runs (72 atoms, cell with vacuum): from 83 s to 3.0 min (both of those: 6 k-points) on 16 vCPUs, summing to 6.2 min.", "Together these used 12 vCPU-hours.", "These runs were for 4 cuts of its faces together."]}}